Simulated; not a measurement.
{"formula": "C8H12Br2O4", "space_group": "P2_1/c", "property": "point defect", "of": {"defect": "Br vacancy"}, "method": {"name": "r²SCAN+rVV10 supercell at one k-point, searched from several starting structures in PBEsol, corrected for its size, and set against HSE06's band edges", "program": "VASP 6.6.1, with our DFT code for the band edges and the permittivity, and pydefect 0.10.1 for the correction", "known_error": "Seven anion vacancies' levels were 0.6 eV from measured ones on average; formation energies were 0.5 eV off for Schottky and Frenkel pairs, nearly all in halides, and a like calculation of neutral oxygen vacancies was 0.8 eV off."}, "notes": ["Charges from +3 to −1 were calculated, in a supercell of 104 atoms whose images lie 8.7 Å apart. There, at one mean-value k-point, away from Γ, VASP relaxed ten defect structures with PBEsol, and then, with r²SCAN+rVV10, the best at each charge that the defect held. A relaxation stops, often at its first step in the second functional, once it is predicted to gain under 4 meV more in the first or 8 meV in the second, and that gain is counted. One that runs out of steps may have up to 50 meV left. The size correction (after Kumagai and Oba) uses a static permittivity of 2.8 to 3.4 by axis.", "The remaining notes are on the crystal's structure and ground state.", "In a crystal of molecules, the gap in r²SCAN+rVV10 was typically 35 to 45% narrower than by G₀W₀ in our tests."], "caution": "Some of these results are doubtful; see the notes after them.", "structure": {"cell": {"a": 4.365, "b": 11.834, "c": 10.459, "beta": 90.84}, "sites": [["C", "4e", 0.0575, 0.0017, 0.3161], ["C", "4e", 0.0706, 0.0411, 0.4532], ["C", "4e", 0.2302, 0.0796, 0.2286], ["C", "4e", 0.2939, 0.1398, 0.0171], ["H", "4e", 0.0561, 0.6211, 0.0456], ["H", "4e", 0.1754, 0.0119, 0.7186], ["H", "4e", 0.1817, 0.124, 0.9256], ["H", "4e", 0.3072, 0.0609, 0.4805], ["H", "4e", 0.2836, 0.2291, 0.0417], ["H", "4e", 0.5322, 0.1122, 0.0167], ["O", "4e", 0.1243, 0.0745, 0.1089], ["O", "4e", 0.4451, 0.1373, 0.2637], ["Br", "4e", 0.2585, 0.6476, 0.7928]], "relaxed_in": "r²SCAN+rVV10", "starting_structure": "a measured one from the Crystallography Open Database"}, "values": {"host_band_gap_eV": 5.69, "stable_charges": [1, 0, -1], "transition_levels": [{"charges": "+1/0", "above_valence_band_eV": 1.81, "below_conduction_band_eV": 3.88}, {"charges": "0/-1", "above_valence_band_eV": 4.39, "below_conduction_band_eV": 1.29}], "formation_energy_with_fermi_level_at_valence_band_top_eV": {"+1": -0.7, "0": 1.11, "-1": 5.5}, "formation_energy_with_fermi_level_in_mid_gap_eV": 1.11, "growth_for_these_energies": {"chemical_potentials_from_elements_at_0_K_eV": {"Br": -0.5}, "in_equilibrium_with": ["the phases into which the crystal would decompose, in its place", "elemental C", "solid CH₄ from the Materials Project", "solid (H₃O)Br from the Materials Project", "solid (H₃O)Br·2H₂O from the Materials Project"]}, "unpaired_electrons": {"+1": 0, "0": 1, "-1": 0}}, "ground_state": {"method": "r²SCAN+rVV10", "program": "our DFT code", "energy_above_hull_meV_per_atom": 206, "magnetic_order": "none"}, "notes_on_the_results": {"notes": ["Aligned by the mean electrostatic potential, HSE06's valence-band top lies 0.69 eV below r²SCAN+rVV10's, and its conduction-band bottom 0.52 eV above r²SCAN+rVV10's, whose gap is 4.48 eV with the supercell's settings. Unless it is said below, a deep level stays put while those edges move, so its depth changes by that edge's shift.", "At a charge of +1, one O atom nearby moves 1.2 Å towards the site, and then has 1 C at 1.22 Å, while one other O atom moves 1.0 Å towards the site, and one C and one O have formed a bond of 1.50 Å. At a charge of 0, with one unpaired electron and 59% of the atoms' spin on one C, its nearest C (at first 1.99 Å away) moves about 0.3 Å outwards. At a charge of −1, its nearest C (at first 1.99 Å away) moves about 0.25 Å outwards.", "By these energies the crystal can't form from Br₂, H₂ and O₂ at 1000 K and 1 bar (−1.08 eV for Br, −0.71 eV for H and −1.10 eV for O), so, of the growths that its competing phases allow, the one that needs the least of those gases is taken, whether or not it is the best. These energies put the crystal 206 meV per atom above its competing phases of other formulas, so it is taken as level with them, which narrows the chemical potentials' range or fixes them.", "At a charge of +1 the defect can capture an electron from the conduction-band bottom, which frees 3.88 eV. Its luminescence isn't settled, since with the atoms held the charge of 0 didn't stay on the defect, so these numbers are only for information. The atoms then move, by 10.5 amu^½ Å in mass-weighted distance, and give 2.26 eV to phonons, so the emission peaks at 1.62 eV. Of that relaxation, 0.09 eV is the correction for the cell's size, mostly for the ions' polarisation beyond it. The motion and its forces are only those within the cell. By the forces that set off that motion, the phonons' mean energy is 61 meV, and so the Huang–Rhys factor is 37. That makes the band 0.88 eV wide at half its height in the cold, and 0.96 eV at 300 K. The two states' parabolas cross 0.29 eV up, which is the classical barrier to capture without light. Any error in HSE06's gap passes into these energies.", "At a charge of −1 at least one starting structure didn't settle, or rearranged the whole cell, and is left out.", "With the Fermi level less than 0.70 eV above the valence-band top, or less than 0.18 eV below the conduction-band bottom, its energy is below zero, so it would form until it had pushed the Fermi level back. No growth is in equilibrium with so unstable a crystal. Its own atoms' chemical potentials are on average 0.21 eV higher than those that are used, and one element's may be many times that, which would shift the formation energies, but not the levels.", "By this method, the last electron at a charge of −1 is bound hardly more deeply, if at all, than one that traps itself in the perfect crystal, which gains 1.36 eV with its self-interaction avoided. So it may belong or pass to the host, and that charge may not be stable. Only the nearest neighbours are listed, so longer bonds may be left out. HSE06 often makes so wide a gap too narrow, by a few tenths of an eV or, in the widest, by over 2 eV, so levels may lie further from one edge or both than is given, and one just inside the true gap may be missed. The edges' error also passes into the formation energies of charged states, and of those with a shallow or localised carrier.", "The remaining notes are on the crystal's structure and ground state.", "Its volume ends 7% smaller than in the measured structure from which it began. The calculation leaves out thermal and zero-point expansion."]}, "run_times": {"this_property": ["Our DFT code, r²SCAN single point, 2 runs (52 atoms): 7 s (20 k-points) and 10 s (84 k-points) on 16 vCPUs (AMD EPYC).", "Our DFT code, r²SCAN single point with band energies, 4 runs (52 atoms): from 6 s (20 k-points, bands at 10 k-points) to 22 s (20 k-points, bands at 58 k-points) on 16 vCPUs (AMD EPYC), summing to 52 s.", "Our DFT code, HSE06 single point with band energies (52 atoms, 12 k-points, bands at 2 k-points): 2.1 min on 16 vCPUs (AMD EPYC).", "Our DFT code, r²SCAN DFPT Γ-point phonons, permittivity and Born charges with their ground state (52 atoms, 20 k-points): 21 min on 16 vCPUs (Intel Xeon).", "pydefect, finite-size charge corrections, 11 runs: 2 to 3 s each on 4 vCPUs, summing to 28 s.", "Its runs, timed or not, include those on the perfect crystal, and any on an element, but not those behind its hull of competing phases."]}}